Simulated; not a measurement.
{"formula": "LuRhPo", "space_group": "F-43m", "property": "optical response and colour of a metal", "method": {"name": "r²SCAN", "program": "dft", "known_error": "In our tests on 21 metals, its reflectance near 633 nm missed the measured one by 4 percentage points in the median, but by 19 to 28 in copper, TiN and AuAl₂, and in an earlier test by 38 in VN."}, "notes": ["The spectrum is that of independent particles, without local fields or spin–orbit coupling. The free electrons' damping isn't calculated, but taken as 0.1 eV. The transitions between bands are smeared by 0.1 eV, and their lifetimes, which would smooth peaks and dips, are left out.", "A reflectance is a flat surface's at normal incidence, and the colour is that of its mirror reflection in daylight. They and ε are means over polarisations. The film is free-standing and has that mean ε, and the sunlight is AM1.5G. The sphere is far smaller than the wavelength, and a value for a range is a mean over photon energy.", "The remaining notes are on the crystal's structure and ground state.", "Nearly all the compounds of Po from which the hull is built are copies of like elements' compounds, so a missing competing phase is likelier than usual."], "caution": "Some of these results are doubtful; see the notes after them.", "values": {"unscreened_plasma_energy_of_free_electrons_eV": null, "lowest_plasmon_eV": null, "interband_onset_eV": null, "reflectance_percent": {"450 nm": 40, "550 nm": 39, "633 nm": 40, "650 nm": 40}, "permittivity_at_633_nm": {"ε1": 13, "ε2": 11}, "interband_ε2": {"0.5 eV": 12, "0.75 eV": 8.7, "1 eV": 7.8, "1.25 eV": 9.6, "1.5 eV": 9.7, "2 eV": 12, "3 eV": 14, "5 eV": 11}, "colour_CIELAB": {"L*": 69, "a*": 1, "b*": -1, "C*": 1}, "sunlight_absorbed_by_an_opaque_piece_percent": 60, "daylight_through_a_10_nm_film_percent": 33, "absorption_of_a_small_sphere_in_water_um2_per_um3": {"400 to 700 nm": 9.3, "700 to 1350 nm": 3.2}, "mean_interband_ε2_from_800_to_2500_nm": 9.1}, "structure": {"cell": {"a": 6.555}, "sites": [["Lu", "4a", 0, 0, 0], ["Rh", "4c", 0.25, 0.25, 0.25], ["Po", "4b", 0.5, 0.5, 0.5]], "relaxed_in": "r²SCAN", "starting_structure": "a calculated one, made by putting other elements into a structure from the Materials Project or the Crystallography Open Database, with its cell estimated from like compounds, by learned potentials and a fit to DFT's volumes"}, "ground_state": {"method": "r²SCAN", "program": "dft", "energy_above_hull_meV_per_atom": 0, "magnetic_order": "none"}, "notes_on_the_results": {"notes": ["In this method it is a semimetal, whose few free carriers depend on how the Fermi level is smeared. Their plasma energy comes out about 1.0 eV, which is too rough to count as a value, and the plasmon gets none either.", "Up to 8 eV, the mean ε₂ of the transitions between bands has local peaks of 14 at 2.9 eV, 15 at 3.9 eV and 17 at 5.9 eV. It is already over 1 at 0.3 eV, the lowest energy that is looked at, so no onset is given.", "Between 0.5 and 5 eV, a small sphere of it in water absorbs with its most prominent peak at 3.16 eV, where its cross-section for each volume is 19 μm² per μm³ and ε is 5.5 + 9.9i. By 5 eV that cross-section has risen further, to 38. The sphere's plasmon needs ε₁ near −3.5 and a small ε₂."]}, "run_times": {"this_property": ["r²SCAN single point with independent-particle optics (3 atoms, 1,024 k-points, 31 empty bands, k·p interpolation between the k-points): 8.2 min on 4 vCPUs (Intel Xeon)."]}}